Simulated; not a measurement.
{"formula": "NaLiGd2F8", "space_group": "Cmcm", "property": "relaxed structure and formation energy", "method": {"name": "r²SCAN", "program": "dft", "known_error": "On oxides and halides in our tests, it missed measured formation enthalpies by 0.07 eV per atom and volumes by 1% on average. Its competing phases and elements may have used any of our builds. Put on one zero, their energies agreed within 0.13 meV per atom in nine of ten, but about one magnetic run in fifty ended in another state."}, "notes": ["A learned potential took the relaxation's first steps, and DFT finished it. No distortion of lower symmetry was looked for, except any that an order of spins or orbitals brings, so the crystal may be unstable against one.", "The hull is built from a list of measured and predicted phases of these elements, in the same method. Most of those were relaxed by a learned potential and then loosely by DFT, which in a few left the potential's cell as it was.", "A label such as F1 counts that element's sites, in the structure's order.", "The formation energy is relative to bcc Na, bcc Li, ferromagnetic hcp Gd and F₂ molecules.", "Our list of phases has no other structure of this formula, so none was compared.", "The gap of a halide in r²SCAN is typically 25 to 35% too narrow, by our tests.", "r²SCAN can choose the wrong magnetic order, or give one to a crystal that really has none."], "caution": "Some of these results are doubtful; see the notes after them.", "values": {"formation_energy_eV_per_atom": -3.954, "energy_above_hull_meV_per_atom": 24, "cohesive_energy_eV_per_atom": 5.43, "band_gap_eV": 6.59, "gap_is_direct": true, "least_direct_gap_eV": 6.59, "density_g_per_cm3": 5.21, "volume_Å3_per_atom": 13.18, "magnetic_order": "antiferromagnetic", "kind_of_order_is_decided_in_this_method": false, "net_moment_μB_per_formula_unit": 0.0, "dimensions_of_bonding": 3, "is_polar": false, "nearest_neighbours_Å": {"Li–F": 1.92, "Gd–F": 2.23, "Na–F": 2.24}, "neighbours": {"Na": "7 F (1 at 2.24, 4 at 2.33 and 2 at 2.54 Å)", "Li": "6 F (2 at 1.92 and 4 at 2.23 Å, the nearest two 180° apart) [LiF₆ octahedron, uneven bonds, angles 81 to 99°]", "Gd": "8 F at 2.23 to 2.47 Å", "F1": "1 Na at 2.24 Å and 2 Gd at 2.26 Å", "F2": "2 Li at 1.92 Å (135° apart) and 2 Gd at 2.47 Å", "F3": "2 Gd at 2.23 and 2.25 Å (160° apart) and 1 Na at 2.54 Å", "F4": "1 Li at 2.23 Å, 2 Gd at 2.29 and 2.37 Å and 1 Na at 2.33 Å"}, "shortest_distances_of_other_pairs_Å": {"Na–Li": 3.33, "Na–Gd": 3.44, "Li–Gd": 3.47, "Li–Li": 3.55, "Gd–Gd": 3.82}, "lowest_mixture_of_other_formulas": [{"formula": "NaGdF4", "space_group": "P3", "share_of_atoms": 0.5, "formation_energy_eV_per_atom": -3.957, "structure_is_by_analogy": true}, {"formula": "GdF3", "space_group": "Pnma", "share_of_atoms": 0.333, "formation_energy_eV_per_atom": -4.412, "structure_is_by_analogy": true}, {"formula": "LiF", "space_group": "Fm-3m", "share_of_atoms": 0.167, "formation_energy_eV_per_atom": -3.171, "structure_is_from": "the Materials Project"}], "energy_above_that_mixture_meV_per_atom": 24}, "structure": {"cell": {"a": 10.607, "b": 8.391, "c": 7.109}, "sites": [["Na", "4c", 0, 0.3355, 0.25], ["Li", "4a", 0, 0, 0], ["Gd", "8g", 0.1858, 0.7341, 0.25], ["F", "4c", 0, 0.6024, 0.25], ["F", "4c", 0, 0.912, 0.25], ["F", "8g", 0.2155, 0.4687, 0.25], ["F", "16h", 0.1363, 0.1973, 0.0522]], "relaxed_in": "r²SCAN", "before_relaxation": {"source": "a guess, made by putting other elements into another crystal's structure, and relaxing or resizing it with learned potentials", "space_group": "Cmcm", "cell": {"a": 10.58, "b": 8.378, "c": 7.101}, "sites": [["Na", "4c", 0, 0.3347, 0.25], ["Li", "4a", 0, 0, 0], ["Gd", "8g", 0.1856, 0.7336, 0.25], ["F", "4c", 0, 0.6003, 0.25], ["F", "4c", 0, 0.9124, 0.25], ["F", "8g", 0.2174, 0.4691, 0.25], ["F", "16h", 0.1352, 0.1981, 0.0519]]}}, "notes_on_the_results": {"notes": ["The lowest orders that were compared lie within 1 meV per magnetic atom of each other, so in this method the crystal would order only below about 10 K, if at all, unless other pairs of spins couple more strongly.", "Through its 7 F, Na shares faces with 2 Gd, edges with 2 Li and 2 Gd, and corners with 4 Gd. Through its 6 F, Li shares edges with 2 Na and 4 Gd, and corners with 2 Li (Li–F–Li 135°) and 4 Gd. Through its 8 F, Gd shares a face with 1 Na, edges with 1 Na, 2 Li and 3 Gd, and corners with 2 Na, 2 Li and 2 Gd.", "The relaxed crystal is itself among the listed phases, one built by analogy with a form of NaLiHo₂F₈.", "The magnetic order is undecided, since the lowest states are too close to rank with confidence.", "The gap depends on the order: in r²SCAN and on the same k-points, another state, with a net moment of 7.0 μB per formula unit, has a gap that is 0.10 eV narrower.", "The band gap is direct, at the zone-boundary point k = (0.5, 0.5, 0). The conduction bands are as low at Γ, to within 0.01 eV. Here k is in the reciprocal axes of the conventional cell."]}, "run_times": {"relaxation_and_ground_state": ["The learned potential PET-OMat, first guess at the structure, which DFT may not use (24 atoms): 12 s on 4 vCPUs (AMD EPYC).", "r²SCAN single point, 6 runs (24 atoms, spin-polarised): from 29 s to 54 s (both of those: 36 k-points, light settings) on 4 vCPUs (Intel Xeon), summing to 3.8 min.", "r²SCAN single point, 13 runs (spin-polarised): from 11 s (24 atoms, 36 k-points, light settings) to 47 s (24 atoms, 144 k-points) on 16 vCPUs, summing to 4.8 min.", "r²SCAN relaxation (24 atoms, 32 k-points, spin-polarised, 5 steps): 20 s on 16 vCPUs (Intel Xeon).", "r²SCAN single point with band energies, 2 runs (24 atoms, 144 k-points, spin-polarised): 45 s (bands at 19 k-points) and 57 s (bands at 56 k-points) on 16 vCPUs (Intel Xeon).", "Together these used 2.1 vCPU-hours."]}}